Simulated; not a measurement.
{"formula": "Cs2Al2Sb2O7", "space_group": "P-3m1", "property": "orbital make-up of the electronic states", "method": {"name": "r²SCAN, with Löwdin's projections of the states", "program": "our DFT code", "known_error": "In our tests on 61 crystals, our DFT code and VASP agreed within 0.05 eV on a centre and 1 point on a share nine times in ten, but another choice of orbitals often changes a share by 10 to 60% of itself, and typically moves a centre by 0.1 eV, or by 0.3 for an early metal's d and 0.7 for a metal's p."}, "notes": ["Our DFT code projects the states on free atoms' orbitals, made orthogonal by Löwdin's method, and our own script averages over energy, so counts and shares are approximate.", "A shell's centre is the mean energy of the middle 80% of its filled states, over all its element's atoms, and its marks are the means around their 10% and 90% points. Its count includes its share of the bonds, so a formally empty shell has one too.", "What a shell has below the lowest energy that is counted, as in the 2s bands of N, O and F, is left out, so its count can be short.", "Energies are from the valence-band top, and states are counted down to −12 eV, or −17 for Cs 5p and Sb 5s. A shell may have gaps between its marks, so its centre is a mean and needn't be a level. Weight in a distant band can pull a mark far out, and the centre too.", "The shares of the highest filled and the lowest empty state are means over any states that are degenerate with them. Those within 0.3 eV can differ, since a flatter band nearby can outweigh that state.", "The rest of the states lies in shells that aren't named, such as most elements' outer s, or in no orbital, as between the atoms. Most metals' empty p shells aren't projected on, so their neighbours' counts and shares take in part of that weight.", "The empty d shell of Cs isn't projected on, so the other atoms' shares take in part of that weight.", "These states are calculated without spin–orbit coupling, which would split Cs 5p and Sb 5p.", "The remaining notes are on the crystal's structure and ground state.", "The gap in r²SCAN is typically 20 to 30% too narrow, by our tests."], "structure": {"cell": {"a": 5.726, "c": 8.96}, "sites": [["Cs", "2d", "1/3", "2/3", 0.4024], ["Al", "2c", 0, 0, 0.1906], ["Sb", "2d", "1/3", "2/3", 0.8546], ["O", "1a", 0, 0, 0], ["O", "6i", 0.1671, 0.8329, 0.7372]], "relaxed_in": "r²SCAN", "starting_structure": "a calculated one from the Materials Project"}, "values": {"filled_shells": {"Cs 5p": {"electrons_per_atom": 5.9, "centre_eV": -6.56, "lower_mark_eV": -7.1, "upper_mark_eV": -5.5}, "Al 3p": {"electrons_per_atom": 0.7, "centre_eV": -3.01, "lower_mark_eV": -5.7, "upper_mark_eV": -1.3}, "Sb 5s": {"electrons_per_atom": 1.4, "centre_eV": -5.56, "lower_mark_eV": -7.8, "upper_mark_eV": -0.1}, "Sb 5p": {"electrons_per_atom": 1.6, "centre_eV": -2.7, "lower_mark_eV": -4.3, "upper_mark_eV": -0.1}, "O 2p": {"electrons_per_atom": 5.2, "centre_eV": -2.03, "lower_mark_eV": -5.0, "upper_mark_eV": -0.4}}, "shares_within_0.3_eV_of_the_valence_band_top_percent": {"O 2p": 56, "Sb 5p": 20, "Sb 5s": 18, "Al 3p": 1, "the rest": 5}, "shares_within_0.3_eV_of_the_conduction_band_bottom_percent": {"Sb 5p": 59, "O 2p": 18, "Al 3p": 1, "the rest": 22}, "shares_of_the_highest_filled_state_percent": {"O 2p": 54, "Sb 5s": 21, "Sb 5p": 20, "Al 3p": 1, "the rest": 4}, "shares_of_the_lowest_empty_state_percent": {"Sb 5p": 60, "O 2p": 16, "the rest": 24}}, "ground_state": {"method": "r²SCAN", "program": "our DFT code", "energy_above_hull_meV_per_atom": 0, "magnetic_order": "none"}, "notes_on_the_results": {"notes": ["The highest energy at which Cs 5p holds most of the states is −5.95 eV, and the next band begins 1.10 eV above that."]}, "run_times": {"this_property": ["Our DFT code, r²SCAN single point with density of states (13 atoms, 75 k-points, 847-point k-mesh for the density of states): 15 s on 16 vCPUs (AMD EPYC)."]}}